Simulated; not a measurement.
{"formula": "OsP2", "space_group": "Pnnm", "property": "the gap's shift by zero-point motion and by warming, and its slope", "method": {"name": "the gap with temperature, starting from the crystal as relaxed in r²SCAN", "program": "VASP 6.6.1; our DFT code; the learned potential PET-OMAD; the learned potential PET-MAD", "settings": {"functional": "r2SCAN"}, "run_in": "r²SCAN", "by_quantity": ["band gap: r²SCAN's gap plus its shift to 300 K, by r²SCAN's harmonic phonons, and in part a learned potential's expansion of a structure that it relaxed and DFT didn't", "slope of the gap with temperature, zero-point shift of the gap: r²SCAN's harmonic phonons, and in part a learned potential's expansion of a structure that it relaxed and DFT didn't"], "in_general": "Second-order perturbation theory (Allen, Heine and Cardona, non-adiabatic) shifts the ground state's band edges by PBEsol's or r²SCAN's harmonic phonons, corrected for long polar waves. Thermal expansion comes from a learned potential, which relaxes the crystal itself, and its effect from the ground state's method. Anharmonicity, spin–orbit coupling and excitons are omitted. PBE's zero-point shifts mostly lie within 25% of measured ones (Miglio and others, 2020), and slopes are usually too gentle. A run that names no functional takes r²SCAN where the tool allows that for the crystal, and otherwise PBEsol. In our tests on 15 crystals, r²SCAN's zero-point shifts were 40% over measured ones at the median. PBEsol's shifts are ABINIT's or Quantum ESPRESSO 7.5's, with our own pseudopotentials. r²SCAN's are VASP's, from displaced supercells. Our scripts join the sums and work out α, the expansion, supercells' force constants and, outside ABINIT, the longest waves."}, "values": {"zero-point_shift_of_the_gap_with_r²SCAN's_phonons_in_meV": -89, "shift_of_the_gap_at_300_K_from_the_static_crystal's_with_r²SCAN's_phonons_in_meV": -138, "change_of_the_gap_with_temperature_near_300_K_with_r²SCAN's_phonons_in_meV/K": -0.289, "change_of_the_gap_with_temperature_near_300_K_at_a_fixed_lattice_with_r²SCAN's_phonons_in_meV/K": -0.275, "zero-point_shift_of_the_gap_at_a_fixed_lattice_with_r²SCAN's_phonons_in_meV": -86, "shift_of_the_gap_at_300_K_at_a_fixed_lattice_with_r²SCAN's_phonons_in_meV": -132, "band_gap_at_300_K_with_r²SCAN's_phonons_in_eV": 0.76, "Fröhlich_coupling_α_of_the_more_strongly_coupled_carrier_with_r²SCAN's_phonons": 0.4}, "structure": {"cell": {"a": 5.101, "b": 5.909, "c": 2.943}, "sites": [["Os", "2a", 0, 0, 0], ["P", "4g", 0.1633, 0.3729, 0]], "relaxed_in": "r²SCAN", "starting_structure": "a measured one from the Crystallography Open Database"}, "notes_on_the_results": {"notes": ["The gap with temperature, by the non-adiabatic theory of Allen, Heine and Cardona in VASP, with r²SCAN's electrons and harmonic phonons in the ground state's own cell. Between the ground state's band edges this calculation has a gap of 0.90 eV.", "At a fixed lattice, zero-point motion moves the valence edge (at a point near k = (0, 0.37, 0.19)) by +50 meV and the conduction edge (at a point near k = (0, 0, 0.15)) by −35, and so the gap by −86. At 300 K these are +75, −57 and −132 meV.", "For comparison, the long-range field of polar phonons alone would bind a hole by 20 meV (α = 0.43, with ⟨√m⟩² = 0.92 electron masses), and an electron by 18 meV (α = 0.38, with ⟨√m⟩² = 0.75 electron masses). That is Fröhlich's αħω, with ε∞ = 16.2, ε₀ = 27.6 and a mean polar phonon of 47 meV. The Born charges and ε∞ are by perturbation theory in our DFT code, with r²SCAN.", "The phonons' mean energy is 38 meV. The atoms' root mean square displacements along one axis at 0 and 300 K are, in pm: P 4.0 and 5.4; Os 2.4 and 4.3.", "The thermal expansion is by the quasi-harmonic approximation to first order, in the learned potential PET-OMAD, on a structure that the potential relaxed and DFT didn't. Put on the ground state's own cell, it changes the volume by +0.41% at 0 K and +0.67% at 300 K, by which temperature it has changed a by +0.31%, b by +0.22% and c by +0.13%. In r²SCAN that moves the gap by −3 and −6 meV, with a slope of −0.014 meV/K near 300 K. A second learned potential, PET-MAD, gives its own expansion, likewise of a structure that it relaxed, by which the gap in r²SCAN moves by −6 and −11 meV, with a slope of −0.027 meV/K. Such potentials' expansions are typically 10 to 20% off measurement, and they often err on which axis expands more.", "In all, the gap lies −89 meV from the static crystal's at 0 K, and −138 meV at 300 K. Near 300 K it changes by −0.289 meV/K: −0.275 by vibrations and −0.014 by expansion. With r²SCAN's static gap of 0.90 eV, that leaves 0.76 eV at 300 K.", "The phonons were calculated in one supercell, of 72 atoms and with one wave vector for its electrons, and interpolated to a mesh of 16×16×30, with a correction for longer polar waves. Halving that mesh moves the shifts at 0 and 300 K by 3 and 2 meV, and the slope by 0.00 meV/K. Spin–orbit coupling is left out, which with Os can change an edge and its shift."], "on_the_method": {"caveats": ["A second learned potential, PET-MAD, gives its own expansion, likewise of a structure that it relaxed, by which the gap in r²SCAN moves by −6 and −11 meV, with a slope of −0.027 meV/K. Such potentials' expansions are typically 10 to 20% off measurement, and they often err on which axis expands more."]}}, "run_times": {"this_calculation": ["Our DFT code, r²SCAN single point, 8 runs (6 atoms): from 7 s (270 k-points) to 9 s (420 k-points) on 4 vCPUs (Intel Xeon), summing to 68 s.", "Our DFT code, r²SCAN DFPT permittivity and Born charges with their ground state (6 atoms, 270 k-points, further k-points of its own for the field's response): 14 s on 16 vCPUs (Intel Xeon).", "The learned potential PET-OMAD, relaxation, and quasi-harmonic phonons in supercells (6-atom unit cell): 2.3 min on 4 vCPUs (AMD EPYC).", "Our DFT code, r²SCAN single point with band energies, 12 runs (6 atoms, 270 k-points): from 5 s (bands at 10 k-points) to 13 s (bands at 67 k-points) on 4 vCPUs (Intel Xeon), summing to 1.9 min.", "The learned potential PET-MAD, relaxation, and quasi-harmonic phonons in supercells (6-atom unit cell): 2.2 min on 4 vCPUs (AMD EPYC)."]}}